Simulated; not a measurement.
{"formula": "CdZnS2", "space_group": "Pna2_1", "property": "point defect", "of": {"defect": "Al on Zn's site"}, "method": {"name": "HSE06 supercell at one k-point, with the atoms held where r²SCAN left them after a search in PBEsol, and corrected for its size", "program": "VASP 6.6.1, with our DFT code for the band gap and the permittivities, and pydefect 0.10.1 for the correction"}, "notes": ["Charges from +1 to −1 were calculated, in a supercell of 48 atoms whose images lie 9.5 Å apart. There, at one mean-value k-point, away from Γ, VASP relaxed twelve defect structures with PBEsol, and then, with r²SCAN, the best at each charge that the defect held. A relaxation stops, often at its first step in the second functional, once it is predicted to gain under 4 meV more in the first or 8 meV in the second, and that gain is counted. One that runs out of steps may have up to 50 meV left. The size correction (after Kumagai and Oba) uses a static permittivity of 8.6 to 9.2 by axis.", "Only the nearest neighbours are listed, so longer bonds may be left out.", "The remaining notes are on the crystal's structure and ground state.", "The gap in r²SCAN is typically 20 to 30% too narrow, by our tests."], "caution": "Some of these results are doubtful; see the notes after them.", "structure": {"cell": {"a": 6.866, "b": 7.988, "c": 6.5}, "sites": [["Cd", "4a", 0.0876, 0.1235, 0], ["Zn", "4a", 0.0781, 0.6261, -0.0003], ["S", "4a", 0.0678, 0.6115, 0.6402], ["S", "4a", 0.097, 0.1386, 0.6083]], "relaxed_in": "r²SCAN", "starting_structure": "a calculated one from the Alexandria database"}, "values": {"host_band_gap_eV": 2.69, "stable_charges": [1, 0], "transition_levels": [{"charges": "+1/0", "above_valence_band_eV": 2.65, "below_conduction_band_eV": 0.03, "kind": "shallow donor"}]}, "ground_state": {"method": "r²SCAN", "program": "our DFT code", "energy_above_hull_meV_per_atom": 6, "magnetic_order": "none"}, "notes_on_the_results": {"notes": ["VASP then ran HSE06 on two of the defect's structures and on the perfect cell, with the atoms held. Those are the states that were stable in r²SCAN or might become so, and the hybrid hasn't tested any other charge. The valence-band top is the perfect cell's highest level, moved by r²SCAN's step from its k-point to the true top, and the gap of 2.7 eV is HSE06's by our DFT code.", "As the Fermi level rises through the gap, the defect's charge goes from +1 to 0. (+1/0) is shallow: no deeper state of its electron was found, and a hydrogen-like model with a calculated band mass of 0.19 free-electron masses binds it by roughly 0.033 eV. No negative state was found to be stable in the gap.", "Counting from the valence-band top, the study from r²SCAN's energies, in the same gap, has (+1/0) shallow, about 0.033 eV from the conduction-band bottom by a hydrogen-like model.", "At a charge of +1, it has 4 S at 2.29 Å, where Zn had 4 S at 2.34 Å.", "In HSE06 some of the charge is in a band at a charge of 0, so that state is left out.", "These further numbers aren't settled. A state at a charge of 0 isn't counted, since some of the charge is in a band. If it is counted, then by HSE06's own states, at +1 and 0, (+1/0) lies 0.84 eV inside the conduction band. The energy of so spread an electron depends on the cell. At its one k-point, the perfect crystal's lowest empty level lies 1.20 eV above the conduction-band bottom, and the electron gains up to 0.12 eV by exchange with itself.", "A shallow level's depth isn't the hybrid's own, since the model takes its mass and permittivity from the study in r²SCAN. HSE06 often makes so wide a gap too narrow, by a few tenths of an eV or, in the widest, by over 2 eV, so levels may lie further from one edge or both than is given, and one just inside the true gap may be missed."], "on_the_method": {"known_error": "Twenty donors' levels were 0.13 eV from measured ones on average, but the eight deeper than 0.1 eV were 0.3 off and the worst 1.2."}}, "run_times": {"this_property": ["Our DFT code, r²SCAN single point (16 atoms, 36 k-points): 22 s on 4 vCPUs (AMD EPYC).", "Our DFT code, HSE06 single point (16 atoms, 36 k-points): 91 s on 16 vCPUs (AMD EPYC).", "Our DFT code, r²SCAN single point with band energies (16 atoms, 54 k-points, bands at 4 k-points): 28 s on 4 vCPUs (AMD EPYC).", "Our DFT code, r²SCAN DFPT Γ-point phonons, permittivity and Born charges with their ground state (16 atoms, 48 k-points, 150-point k-mesh for the density and further k-points of its own for the field's response): 2.8 min on 16 vCPUs (AMD EPYC).", "pydefect, finite-size charge corrections, 12 runs: 2 to 3 s each on 4 vCPUs (AMD EPYC), summing to 30 s.", "Its runs, timed or not, include those on the perfect crystal, and the semilocal search for the defect's structures."]}}